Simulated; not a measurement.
{"formula": "Tm2OS2", "space_group": "P2_1/c", "property": "band gap", "method": {"name": "HSE06, without phonons or spin–orbit coupling", "program": "our DFT code", "known_error": "In our tests on six semiconductors with 4f electrons in the core, HSE06's gap was narrower than the measured one, mostly an edge of absorption, by 0.35 eV on average and by up to 0.6."}, "notes": ["HSE06's band edges were sought on its k-mesh, at points where the ground state's bands lie at or near their edges, and where its own levels pointed to a narrower gap. So a place that symmetry doesn't fix is usually taken from those bands, and is only rough.", "Real 4f levels can lie within the gap, and absorb light below it.", "Coordinates of k are in the reciprocal axes of the conventional cell.", "The remaining notes are on the crystal's structure and ground state.", "Tm is calculated as trivalent, with its 4f electrons held in the core, so their moment and levels are left out. Its PAW file is pslibrary's, regenerated with an added f projector that was set by agreement with VASP.", "Tm's empty 4f level may really lie below the conduction band, and narrow the gap."], "structure": {"cell": {"a": 8.144, "b": 6.757, "c": 6.757, "beta": 99.61}, "sites": [["Tm", "4e", 0.0748, 0.1462, 0.3248], ["Tm", "4e", 0.3605, 0.5532, 0.2502], ["O", "4e", 0.1162, 0.0869, 0.65], ["S", "4e", 0.1813, 0.6309, 0.5802], ["S", "4e", 0.4246, 0.2226, 0.4693]], "relaxed_in": "r²SCAN", "starting_structure": "a calculated one from the Materials Project"}, "values": {"band_gap_eV": 3.68, "gap_type": "indirect", "valence_top_at": "Γ", "conduction_bottom_at": "near k = (0.4, 0.33, −0.04)", "least_direct_gap_eV": 3.77, "least_direct_gap_at": "Γ"}, "ground_state": {"method": "r²SCAN", "program": "our DFT code", "energy_above_hull_meV_per_atom": 19, "band_gap_eV": 3.08, "magnetic_order_without_4f_moments": "none"}, "run_times": {"this_property": ["Our DFT code, HSE06 single point with band energies (20 atoms, 18 k-points, bands at 7 k-points): 4.5 min on 16 vCPUs (AMD EPYC)."]}}